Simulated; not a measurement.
{"formula": "LiAgF5", "space_group": "I-4", "property": "relaxed structure and formation energy", "method": {"name": "r²SCAN", "program": "dft", "known_error": "On oxides and halides in our tests, it missed measured formation enthalpies by 0.07 eV per atom and volumes by 1% on average. Its competing phases and elements may have used any of our builds. Put on one zero, their energies agreed within 0.13 meV per atom in nine of ten, but about one magnetic run in fifty ended in another state."}, "notes": ["The hull is built from a list of measured and predicted phases of these elements, in the same method. Most of those were relaxed by a learned potential and then loosely by DFT, which in a few left the potential's cell as it was.", "In our tests the cohesive energies of 22 transition metals missed by 0.4 eV per atom on average, and a compound carries its elements' errors in proportion.", "The states at the Fermi level are averaged over about 0.1 eV.", "A label such as F1 counts that element's sites, in the structure's order.", "The formation energy is relative to bcc Li, fcc Ag and F₂ molecules."], "caution": "Some of these results are doubtful; see the notes after them.", "values": {"formation_energy_eV_per_atom": -1.626, "energy_above_hull_meV_per_atom": 7, "cohesive_energy_eV_per_atom": 2.89, "band_gap_eV": 0.0, "states_at_fermi_level_per_eV_per_atom": 0.07, "unenhanced_sommerfeld_coefficient_mJ_per_K2_per_mol_of_atoms": 0.17, "density_g_per_cm3": 3.92, "volume_Å3_per_atom": 12.7, "magnetic_order": "none", "dimensions_of_bonding": 3, "is_polar": false, "nearest_neighbours_Å": {"Li–F": 1.88, "Ag–F": 1.91}, "neighbours": {"Li": "4 F at 1.88 Å [LiF₄ tetrahedron]", "Ag": "6 F (4 at 1.91 and 2 at 2.07 Å) [AgF₆ octahedron]", "F1": "2 Ag at 2.07 Å (180° apart)", "F2": "1 Li at 1.88 Å and 1 Ag at 1.91 Å"}, "shortest_distances_of_other_pairs_Å": {"Li–Ag": 3.44}, "lowest_mixture_of_other_formulas": [{"formula": "LiAgF6", "space_group": "R-3", "share_of_atoms": 0.571, "formation_energy_eV_per_atom": -1.441, "structure_is_by_analogy": true}, {"formula": "LiAgF4", "space_group": "C2/c", "share_of_atoms": 0.429, "formation_energy_eV_per_atom": -1.888, "structure_is_from": "the Materials Project"}], "energy_above_that_mixture_meV_per_atom": 7}, "structure": {"cell": {"a": 6.558, "c": 4.134}, "sites": [["Li", "2a", 0, 0, 0], ["Ag", "2c", 0, 0.5, 0.25], ["F", "2d", 0, 0.5, 0.75], ["F", "8g", 0.0843, 0.221, 0.2557]], "relaxed_in": "r²SCAN", "before_relaxation": {"source": "a guess, made by putting other elements into another crystal's structure, and relaxing or resizing it with learned potentials", "space_group": "P1", "cell": {"a": 4.121, "b": 4.96, "c": 5.214, "alpha": 84.71, "beta": 68.21, "gamma": 66.55}, "sites": [["Li", "1a", 0, 0, 0], ["Ag", "1a", 0.7892, 0.5161, 0.5052], ["F", "1a", 0.0678, 0.3021, 0.1511], ["F", "1a", 0.288, 0.519, 0.5056], ["F", "1a", 0.5176, 0.7315, 0.8586], ["F", "1a", 0.7, 0.875, 0.3186], ["F", "1a", 0.8698, 0.1579, 0.6913]]}}, "notes_on_the_results": {"notes": ["DFT reaches this structure both by itself and after a learned potential has taken the relaxation's first steps. No distortion of lower symmetry was looked for, except any that an order of spins or orbitals brings, so the crystal may be unstable against one.", "The crystal's relaxation began in space group P1 with 7 atoms in the primitive cell, and ended within 0.03 Å of the higher symmetry of space group I-4.", "Through its 4 F, Li shares corners with 4 Ag. Through its 6 F, Ag shares corners with 4 Li and 2 Ag (Ag–F–Ag 180°).", "Learned potentials relaxed some other structures of this formula and put them higher, and DFT didn't calculate them, so one may still be lower.", "No lower state came from starting with parallel or opposed spins.", "By the formula's charges, there are holes on its Ag or its anions, which r²SCAN may spread too far. So the real crystal may have moments or a gap, as most other salts with such holes do in our calculations."]}, "run_times": {"relaxation_and_ground_state": ["The learned potential PET-MAD, first guess at the structure, which DFT may not use (7 atoms): 13 s on 4 vCPUs (AMD EPYC).", "r²SCAN single point, 6 runs (7 atoms): from 11 s (320 k-points, light settings) to 18 s (320 k-points, spin-polarised, light settings) on 4 vCPUs (AMD EPYC), summing to 84 s.", "r²SCAN single point, 3 runs (14 atoms, spin-polarised, light settings): from 8 s to 11 s (both of those: 160 k-points) on 16 vCPUs (AMD EPYC), summing to 30 s.", "r²SCAN relaxation, 3 runs (7 atoms): from 10 s (210 k-points, 5 steps) to 28 s (504 k-points, 8 steps) on 16 vCPUs (AMD EPYC), summing to 53 s.", "r²SCAN single point with band energies (7 atoms, 500 k-points, bands at 710 k-points): 12 s on 16 vCPUs (Intel Xeon).", "Together these used 32 vCPU-minutes."]}}